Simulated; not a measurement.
{"formula": "CeIn3", "space_group": "Pm-3m", "property": "relaxed structure and ground state", "method": {"name": "revPBE+D3", "program": "dft", "in_general": "The crystal is relaxed with density functional theory in a plane-wave PAW code, using revPBE+D3, with spin. That is revPBE, a GGA functional, with the D3(BJ) correction for dispersion forces. DFT starts from a learned potential's guess (PET-MAD or PET-OMat) where that lies near the starting structure, and from the starting structure too where the guess goes far. A few collinear magnetic orders are tried wherever a moment survives, and the relaxation keeps the starting symmetry unless such an order lowers it. All this is at 0 K, for perfectly ordered crystals, without zero-point energy, spin–orbit coupling or a Hubbard U."}, "notes": ["Ce's 4f electrons are in the valence. Functionals often place such levels poorly, and we haven't tested revPBE+D3 on them."], "values": {"volume_Å3_per_atom": 24.78, "density_g_per_cm3": 8.12, "formation_energy_eV_per_atom": -0.426, "band_gap_eV": 0.0, "magnetic_order": "antiferromagnetic", "net_spin_moment_μB_per_formula_unit": 0.0, "largest_atomic_spin_moment_μB": 0.72}, "structure": {"cell": {"a": 4.628}, "sites": [["Ce", "1a", 0, 0, 0], ["In", "3c", 0, 0.5, 0.5]], "relaxed_in": "revPBE+D3", "starting_structure": "a measured one from the Crystallography Open Database", "before_relaxation": {"space_group": "Pm-3m", "cell": {"a": 4.691}, "sites": [["Ce", "1a", 0, 0, 0], ["In", "3c", 0, 0.5, 0.5]]}}, "measured": ["Measured at an unlisted temperature: a = 4.691 Å (Moshopoulou et al., Acta Crystallographica B, 2006; COD 2100455). The relaxed volume is 4.0% smaller."], "notes_on_the_results": {"notes": ["Relaxed CeIn₃: space group Pm-3m, 4 atoms in the primitive cell, 24.78 Å³ per atom, 8.12 g/cm³", "Neighbours: Ce has 12 In at 3.27 Å [cuboctahedron]. In has 4 Ce at 3.27 Å and 8 In at 3.27 Å [cuboctahedron].", "Formation energy: −0.426 eV per atom, from fcc Ce (space group Fm-3m) and fcc In (space group Fm-3m, not its usual form).", "Magnetism: antiferromagnetic, with no net moment. Spins are opposed in 1/3 of the Ce–Ce pairs at 4.63 Å and in 2/3 at 6.55 Å. The spins form alternating (100) layers, 4.6 Å apart. The moments within atomic spheres, whose radii are about 0.4 of each atom's shortest bond and so grow with it, are Ce ±0.72 μB.", "This is the lowest state found from five collinear starts. On the structure relaxed from parallel spins, rougher runs with fewer k-points give the states these energies in meV per Ce, by the share of Ce–Ce pairs that are opposed: this order (1/3 at 4.63 Å), −5.4; 2/3 at 4.63 Å, −2.2; parallel, 0; all at 4.63 Å, +3.8. With the full k-points, and relaxed only where that promised a gain, this state lies 8.1 meV per Ce below parallel spins. This order promised next to none, so its structure is the one to which the parallel start relaxed. The list leaves out the state without moments, which lies at +21.", "Band gap (revPBE+D3): none, so it is a metal. The density of states at the Fermi level, averaged over about 0.1 eV, is 1.53 per eV per atom."]}, "run_times": {"this_calculation": ["revPBE+D3 single point, 8 runs: from 1 s (4 atoms, 500 k-points, light settings) to 41 s (8 atoms, 1,000 k-points, spin-polarised) on 4 vCPUs, summing to 1.9 min.", "revPBE+D3 relaxation, 2 runs (4 atoms, spin-polarised): 14 s (500 k-points, 4 steps) and 33 s (2,000 k-points, 3 steps) on 4 vCPUs (AMD EPYC).", "revPBE+D3 single point with band energies (8 atoms, 1,000 k-points, bands at 121 k-points, spin-polarised): 18 s on 16 vCPUs (AMD EPYC).", "s-dftd3, D3 dispersion energies at several volumes (4 atoms): 1 s on 4 vCPUs (AMD EPYC).", "Together these used 16 vCPU-minutes."]}}